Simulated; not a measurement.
{"film": "amorphous In–Ga–Zn oxide (In:Ga:Zn = 1:3:2)", "defect": "an oxygen vacancy", "method": "Plane-wave PAW DFT in VASP 6.6.1, with the potentials In_d, Ga_d_GW, Zn, O and H, at 450 eV, in a periodic amorphous cell of about 72 metal atoms, made self-consistent at the one k-point (¼, ¼, ¼). Each run begins with a rough one in PBEsol, which in a charged cell gives a BRMIX warning, as it starts from neutral atoms. Every run is a single point at a structure that r²SCAN relaxed in our DFT code, in a cell that a learned potential had quenched. A defect's structure is a minimum from a search about one site. It needn't be the lowest there, nor its charge the stable one. The cell has one defect for about 100 O, and a uniform background cancels any charge. Its O are matched to the perfect film's by the least movement, which also names any vacant site, and a distance from the defect is from the nearest of that site and its H. r²SCAN and LAK are meta-GGAs, and HSE06 is a screened hybrid. A shift is a core electron's binding energy, as XPS sees it, less its element's mean in the perfect cell. An initial-state shift has no hole, and is that of the depth of r²SCAN's 1s level, for the metals too. A shift with the hole comes from the cost in total energy of taking an electron from one atom's O 1s, In 3d, Ga 2p or Zn 2p shell and out of the cell, while the valence electrons relax, without spin, and the atoms and the other core electrons are held. That cost less the 1s level's depth is set against its mean over eight O, or two atoms of that metal, drawn at random from the perfect cell, and the difference is added to the initial-state shift. A defect's cell is aligned with the perfect one on the levels of the half of the atoms that lie furthest from the defect. The atoms described are any hydroxyl's O, the nearest metal to any H on metal and, where electrons are trapped, the nearby metal or pair of metals whose spheres gain most s electrons in r²SCAN. Beside an H, those must also match the metals that hold the electrons in our DFT code. If that leaves no O or no metal, the most changed one is added, which is that within 4 Å whose 1s level the defect moves most, up or down. In, Ga and Zn count as bonded to O within 2.65, 2.35 and 2.5 Å, and to H within 2.45, 2.2 and 2.25, and H to O within 1.3.", "film's_making": "The film is modelled by 8 cubic, periodic and stoichiometric cells of 168 atoms, with no surface and no hydrogen of their own. A learned potential cooled each from a melt, at 10 K/ps from 1,900 to 700 K, at no pressure. r²SCAN relaxed the cells to zero pressure, though a cube keeps a shear stress of about 1 GPa, and aged them: it put a vacancy (neutral, and +2) or a proton at each O, or a hydride beside each metal atom, relaxed, undid that and relaxed again, and kept any form that was over 0.04 eV lower with no O–O or metal–metal bond. A wider search can still find lower ones. A sputtered or ALD film isn't made so, and its structure may differ.", "known_errors": "An initial-state shift can have the wrong sign beside a defect: in our first 450 or so defects, r²SCAN's hole added 0.4 to 1.0 eV at a hydroxyl, and took 0.3 to 1.0 eV from a metal with trapped electrons, 0.2 ± 0.1 from a hydride's metal and 0.1 ± 0.2 from an O beside a vacancy. Beside a charged defect that was alone, with no free carriers, the shifts would be roughly 0.2 eV higher for each positive charge and lower for each negative one, which can be 100% of them, and that isn't added. The few drawn atoms leave the zero of the shifts with a hole unsure by about 0.04 eV, or 8% of a shift of 0.5 eV. In five defects' cells, a cutoff of 600 eV or four k-points moved r²SCAN's shifts by at most 0.01 eV, or 2% of their mean size. Between gases, such shifts were within about 5% of those of PySCF with all electrons, though each metal had only two or three gases. No larger cell was tried, and no second code has repeated a film.", "lab_check": "Against hydroxyls' measured O 1s shifts in eight crystalline hydroxides and oxyhydroxides, r²SCAN's were 14% (0.16 eV) off on average, mostly too small, which passes our bar of 25%. LAK's and HSE06's were 12% off. In amorphous InGaZnO₄, ZnGa₂O₄ and ZnAl₂O₄, seven separations of O 1s from a metal's line, less the same in that metal's own oxide, were 92% (0.23 eV) off in r²SCAN, which misses that bar, though the sources themselves scatter by 0.1 to 0.3 eV. The shifts of metal–metal bonds in GaSe and InSe had the right sign and were 33% too small, but are too few for a test. No shift at a vacancy or a hydride was checked.", "series": "XPS shifts: oxygen vacancies in amorphous In–Ga–Zn oxide (In:Ga:Zn = 1:3:2)", "cell": {"name": "cell 8, site 108", "atoms_with_no_defect": "In12 Ga36 Zn24 O96", "side_Å": 12.84, "film's_density_g/cm³": 5.48}, "charge": "0", "metals_about_the_vacant_site_in_the_perfect_film": "GaZn3", "atoms_within_4_Å_of_the_defect_or_described_below,_by_their_numbers_in_this_cell,_xyz_in_Å": "the vacant site: 0.00 0.00 0.00; Zn 60: -0.95 0.18 -0.63; Ga 28: 0.79 0.40 1.06; O 121: 0.85 -1.41 1.80; O 155: 2.29 -1.53 -0.40; O 99: -0.49 0.86 -2.63; O 160: -1.93 -1.31 -1.60; O 131: 2.54 1.33 0.55; O 149: -2.25 1.83 -0.54; Zn 71: -0.53 2.60 -1.33; O 104: 0.61 1.21 2.70; Zn 59: -0.44 -2.48 -1.92; Ga 34: 1.38 -2.84 0.63; O 151: -2.06 -1.00 2.69; Ga 19: -0.40 -1.76 3.08; O 117: 0.45 3.57 -0.05; O 72: -0.04 -3.59 -0.34; Ga 17: 2.21 3.06 -0.14; Zn 61: 3.54 0.75 -1.16; O 154: 1.06 -2.03 -3.04", "about_this_form": ["The film doesn't go back once this defect is undone, so its changes include a lasting rearrangement."], "atoms": [{"line": "O 1s of atom 151", "is": "the most changed O within 4 Å", "neighbours_(and_how_many_O_each_metal_has)": "Ga at 1.85 Å (4 O), Ga at 1.88 Å (4 O), Zn at 1.96 Å (4 O)", "from_the_defect_Å": 3.54, "in_the_perfect_film": "Ga at 1.92 Å (4 O), Ga at 2.02 Å (4 O), Zn at 2.04 Å (4 O), Zn at 2.14 Å (4 O)", "moved_from_there_Å": 0.36, "initial-state_shift_in_r²SCAN_eV": -0.12, "of_which_the_change_from_the_perfect_film_eV": -1.1, "shift_with_the_hole_eV": {"r²SCAN": -0.05, "LAK": -0.04, "HSE06": -0.05}}, {"line": "Zn 2p of atom 60", "is": "a metal with a share of the trapped electrons", "neighbours": "O at 2.03, 2.10 and 2.16 Å; nearest metal Ga at 2.45 Å", "from_the_defect_Å": 1.16, "in_the_perfect_film": "O at 1.99, 2.00, 2.04 and 2.14 Å; nearest metal Zn at 2.76 Å", "moved_from_there_Å": 1.52, "s_electrons_gained_in_r²SCAN": 0.14, "initial-state_shift_in_r²SCAN_eV": 0.93, "of_which_the_change_from_the_perfect_film_eV": 0.27, "shift_with_the_hole_eV": {"r²SCAN": 0.26, "LAK": 0.2, "HSE06": 0.19}}, {"line": "Ga 2p of atom 28", "is": "a metal with a share of the trapped electrons", "neighbours": "O at 1.84, 1.95 and 2.05 Å; nearest metal Zn at 2.45 Å", "from_the_defect_Å": 1.38, "in_the_perfect_film": "O at 1.89, 1.91, 1.94, 1.96 and 2.08 Å; nearest metal Ga at 2.79 Å", "moved_from_there_Å": 0.84, "s_electrons_gained_in_r²SCAN": 0.14, "initial-state_shift_in_r²SCAN_eV": -0.23, "of_which_the_change_from_the_perfect_film_eV": -0.01, "shift_with_the_hole_eV": {"r²SCAN": -0.65, "LAK": -0.69, "HSE06": -0.7}}], "other_atoms_within_4_Å": {"columns": "the atom (and its neighbours), its distance from the defect in Å, its initial-state shift in r²SCAN, and the change in that from the perfect film, in eV", "rows": ["O 121 (Ga3) 2.44 -0.06 0.30", "O 155 (InGaZn, was InGa2Zn) 2.78 -0.52 -0.20", "O 99 (InZn4, was InZn3) 2.82 0.08 0.21", "O 160 (GaZn3) 2.83 0.88 0.64", "O 131 (Ga3Zn) 2.92 0.15 -0.12", "O 149 (GaZn3) 2.96 0.37 0.01", "Zn 71 (4 O) 2.96 0.60 0.57", "O 104 (Ga2Zn) 3.02 -1.08 -0.48", "Zn 59 (4 O) 3.17 0.26 0.28", "Ga 34 (5 O) 3.22 -0.16 -0.03", "Ga 19 (4 O) 3.57 0.00 -0.12", "O 117 (Ga2Zn) 3.59 0.15 -0.06", "O 72 (Ga2Zn) 3.60 0.15 -0.06", "Ga 17 (4 O) 3.77 -0.08 -0.05", "Zn 61 (4 O, was 5 O) 3.80 0.13 -0.01", "O 154 (InGaZn2) 3.81 0.40 0.35"]}, "initial-state_shifts_in_r²SCAN_of_the_cell's_95_O": {"mean_change_from_the_perfect_film_of_the_11_within_4_Å_eV": -0.05, "greatest_eV": {"here": 1.13, "at_the_same_sites_in_the_perfect_film": 1.01}, "number_over_+0.8_eV": {"here": 2, "at_the_same_sites_in_the_perfect_film": 2}}, "mean_seconds_for_one_hole_on_16_vCPUs,_with_the_last_two_starting_from_r²SCAN's_orbitals": {"the start in PBEsol": 248, "r²SCAN": 393, "LAK": 360, "HSE06": 2600}, "run_times": ["r²SCAN ground state, with core levels and field gradients, in VASP, 2 runs (167 to 168 atoms): 541 to 898 s each on 16 vCPUs (Intel Xeon).", "single points with a core hole in r²SCAN, then LAK, then HSE06, in VASP, 3 runs (167 atoms): 2,760 to 4,563 s each on 16 vCPUs (AMD EPYC, Intel Xeon).", "LAK ground state, with core levels and field gradients, in VASP (167 atoms): 667 s on 16 vCPUs (Intel Xeon).", "HSE06 ground state, with core levels and field gradients, in VASP (167 atoms): 3,169 s on 16 vCPUs (AMD EPYC)."]}